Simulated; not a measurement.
{"formula": "Dy(IO3)3", "space_group": "P2_1/c", "property": "point defect", "of": {"defect": "Y on Dy's site"}, "method": {"name": "r²SCAN supercell at one k-point, searched from several starting structures in PBEsol, corrected for its size, and set against HSE06's band edges", "program": "VASP 6.6.1, with our DFT code for the band edges and the permittivity, and pydefect 0.10.1 for the correction"}, "notes": ["Charges from +2 to −2 were calculated, in a supercell of 104 atoms whose images lie 11.1 Å apart. There, at one mean-value k-point, away from Γ, VASP relaxed 19 defect structures with PBEsol, and then, with r²SCAN, the best at each charge that the defect held. A relaxation stops, often at its first step in the second functional, once it is predicted to gain under 4 meV more in the first or 8 meV in the second, and that gain is counted. One that runs out of steps may have up to 50 meV left. The size correction (after Kumagai and Oba) uses a static permittivity of 8.3 to 9.8 by axis.", "An electron that might trap itself beside it wasn't sought. This Y has its usual valence at a charge of 0, so at −2 the last electrons may be trapped on the host's atoms beside it. Only the nearest neighbours are listed, so longer bonds may be left out.", "The remaining notes are on the crystal's structure and ground state.", "Dy is calculated as trivalent, with its 4f electrons held in the core, so their moment and levels are left out. Its PAW file is pslibrary's, regenerated with an added f projector that was set by agreement with VASP.", "The gap in r²SCAN is usually too narrow, but the 4f levels that are left out, above all Pr's and Tb's, can really lie inside a wide gap, and make the real one narrower still.", "The ground state's values with spin–orbit coupling are our DFT code's without it, plus the changes that VASP finds in r²SCAN, since our DFT code can't add it with our PAW files that hold 4f electrons in the core."], "caution": "Some of these results are doubtful; see the notes after them.", "values": {"stable_charges": null, "transition_levels": null, "formation_energy_with_fermi_level_at_valence_band_top_eV": null, "formation_energy_with_fermi_level_in_mid_gap_eV": null}, "structure": {"cell": {"a": 7.072, "b": 8.544, "c": 13.354, "beta": 99.3}, "sites": [["Dy", "4e", 0.17, 0.2426, 0.1452], ["I", "4e", 0.1641, 0.704, 0.1107], ["I", "4e", 0.2683, 0.025, 0.8894], ["I", "4e", 0.3298, 0.5448, 0.8558], ["O", "4e", 0.0206, 0.5268, 0.3893], ["O", "4e", 0.0313, 0.167, 0.4915], ["O", "4e", 0.1503, 0.6971, 0.8233], ["O", "4e", 0.1489, 0.5236, 0.1807], ["O", "4e", 0.2217, 0.2119, 0.8234], ["O", "4e", 0.3221, 0.0847, 0.0201], ["O", "4e", 0.3369, 0.0307, 0.2296], ["O", "4e", 0.3664, 0.6633, 0.0474], ["O", "4e", 0.4675, 0.1716, 0.6399]], "relaxed_in": "r²SCAN", "starting_structure": "a calculated one from the Materials Project"}, "ground_state": {"method": "r²SCAN", "program": "our DFT code", "energy_above_hull_meV_per_atom": 0, "magnetic_order_without_4f_moments": "none"}, "notes_on_the_results": {"notes": ["The band edges are HSE06's, by our DFT code, 4.9 eV apart. Aligned by the mean electrostatic potential, HSE06's valence-band top lies 0.59 eV below r²SCAN's, and its conduction-band bottom 0.37 eV above r²SCAN's, whose gap is 3.94 eV with the supercell's settings. These values leave out spin–orbit coupling, which narrows the ground state's gap by 0.05 eV. The 4f electrons of Dy are held in the core, so any band edge, level or trapping that they would bring is left out. Unless it is said below, a deep level stays put while those edges move, so its depth changes by that edge's shift.", "The defect's levels aren't settled, since at a charge of −2 the whole cell rearranged. Started from the same rearrangement, the perfect supercell gains nothing that matters in PBEsol, so the rearrangement is the defect's own, and reaches too far for this cell.", "The study goes on without counting those runs of the defect, so none of the numbers below is settled. As the Fermi level rises through the gap, the defect's charge goes from +1 to 0, then −2. (+1/0) lies 0.79 eV above the valence-band top and 4.11 eV below the conduction-band bottom: its hole traps itself on a pair of O that were 2.70 Å apart. That comes from the closed shell's own orbital, counted from the band edge, which avoids the self-interaction that spreads such a carrier. This level moves with that edge, so HSE06's shift is no part of its depth. This study doesn't try the perfect crystal, which may trap a hole as deeply by itself. (0/−2) lies 3.62 eV above the valence-band top and 1.29 eV below the conduction-band bottom. It takes more than one electron at once (negative U), and there the charge −1 lies 0.67 eV higher.", "At a charge of 0, it has 8 O at 2.24 to 2.53 Å, where Dy had 8 O at 2.24 to 2.52 Å. At a charge of −2, it has 7 O at 2.22 to 2.52 Å, where Dy had 8 O at 2.24 to 2.52 Å (of which 1 O is now 2.99 Å away), and 2 O atoms have moved 1.1 to 1.2 Å off their sites. At a charge of +1 the defect has the trapped hole. It is shared by two O, which close from 2.70 to 2.34 Å and hold 58% and 31% of its orbital.", "Formation energy, not settled: 0.06 eV with the Fermi level in mid-gap (−0.72 eV at the valence-band top and −2.51 eV at the conduction-band bottom), with chemical potentials, counted from the elements at 0 K, of −10.09 eV for Y and −10.07 eV for Dy, in equilibrium with I₂ gas at 1000 K and 1 bar, solid DyO(IO₃) (structure by analogy) and solid Y₃IO₈ (structure by analogy). By these energies the crystal can't form from I₂ and O₂ at 1000 K and 1 bar (−1.06 eV for I and −1.10 eV for O), so the growth that needs the least of those gases is taken, whether or not it is the best. Where the energy is below zero, the defect would form until it had moved the Fermi level. The competing phases have Dy only as trivalent, so a real phase with another valence could raise the defect's least cost.", "At a charge of +1 the defect can capture an electron from the conduction-band bottom, which frees 4.11 eV. Its luminescence isn't settled, since its levels aren't, so these numbers are only for information. The atoms then move, by 5.9 amu^½ Å in mass-weighted distance, and give 1.44 eV to phonons, so the emission peaks at 2.67 eV. Of that relaxation, 0.23 eV is the correction for the cell's size, mostly for the ions' polarisation beyond it. The motion and its forces are only those within the cell. By the forces that set off that motion, the phonons' mean energy is 46 meV, and so the Huang–Rhys factor is 31. That makes the band 0.61 eV wide at half its height in the cold, and 0.72 eV at 300 K. The two states' parabolas cross 1.2 eV up, which is the classical barrier to capture without light. Any error in HSE06's gap passes into these energies.", "At a charge of −2 at least one starting structure didn't settle, or rearranged the whole cell, and is left out.", "These further numbers aren't settled. Another state at a charge of −2 isn't counted, since the whole cell rearranged. If it is counted, then by r²SCAN's own states, at +2, +1, 0, −1 and −2, without the trapped one, (0/−2) lies 1.32 eV below the conduction-band bottom.", "Another form of this crystal is 5 meV per atom lower, so this one may be unstable to a distortion that this supercell can't hold."], "on_the_method": {"known_error": "This sort of defect wasn't checked systematically, but donors' levels deeper than 0.1 eV were 0.4 eV from measured ones on average, and anion vacancies' 0.6 eV; formation energies were 0.5 eV off for Schottky and Frenkel pairs, nearly all in halides, and a like calculation of neutral oxygen vacancies was 0.8 eV off."}}, "run_times": {"this_property": ["Our DFT code, r²SCAN single point (52 atoms, 18 k-points): 11 s on 16 vCPUs (AMD EPYC).", "Our DFT code, HSE06 single point with band energies (52 atoms, 12 k-points, bands at 3 k-points): 6.0 min on 32 vCPUs (AMD EPYC).", "Our DFT code, r²SCAN single point with band energies (52 atoms, 24 k-points, bands at 4 k-points): 29 s on 16 vCPUs (AMD EPYC).", "Our DFT code, r²SCAN DFPT Γ-point phonons, permittivity and Born charges with their ground state (52 atoms, 18 k-points, 32-point k-mesh for the field's response in a reduced basis): 1.8 h on 16 vCPUs (AMD EPYC).", "pydefect, finite-size charge corrections, 25 runs: 1 to 5 s each on 4 vCPUs, summing to 68 s.", "Its runs, timed or not, include those on the perfect crystal, and any on an element, but not those behind its hull of competing phases."]}}